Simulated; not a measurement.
{"formula": "Ba2SrS3", "space_group": "Immm", "property": "Seebeck coefficient against doping and temperature", "of": {"carriers": "electrons"}, "method": {"name": "Boltzmann equation at a constant relaxation time, on HSE06's bands with spin–orbit coupling, as our own script fitted them to its levels and r²SCAN's", "program": "The DFT code and BoltzTraP2 26.3.1", "known_error": "In our only tests with gaps over 1 eV in r²SCAN, on three oxides and TiCoSb, whose gaps reach 2.2 eV, it fell short of all 14 measured coefficients, typically by a third."}, "notes": ["BoltzTraP2 interpolated the bands from 373 k-points that symmetry leaves distinct, and misses further points near the edges by about 1 meV.", "Each mass is that of one parabolic band with as many electrons and the same conductivity or Seebeck coefficient.", "The values without an axis are for grains of all orientations side by side.", "While one sign of carrier conducts, the coefficient depends on how the relaxation time changes with energy, and not on its length. The second set of values has scattering in proportion to the density of states, which in doped crystals missed measurements by more, nearly always falling short, and sometimes had the wrong sign.", "The highest power factor is sought among the dopings of 10¹⁷ to 10²¹ per cm³ that give the coefficient the carriers' own sign, and leave the Fermi level within 0.5 eV of the gap.", "Doping only moves the Fermi level in the static crystal's bands, which is crude at 10²¹ per cm³. Phonon drag and polarons are left out, and whether the crystal can be so doped or so heated isn't calculated.", "The remaining notes are on the crystal's structure and ground state.", "The gap in r²SCAN+rVV10 is typically 20 to 30% too narrow, by our tests."], "caution": "The crystal's structure or ground state is in some doubt; see the notes after the results.", "structure": {"cell": {"a": 4.422, "b": 6.285, "c": 13.319}, "sites": [["Ba", "4i", 0, 0, 0.3328], ["Sr", "2a", 0, 0, 0], ["S", "2d", 0.5, 0, 0.5], ["S", "4j", 0.5, 0, 0.1579]], "relaxed_in": "r²SCAN+rVV10", "starting_structure": "a calculated one from the Alexandria database"}, "values": {"net_doping_per_cm3": [1e+18, 1e+19, 1e+20, 1e+21], "seebeck_coefficient_microvolt_per_K": {"300 K": [-498, -303, -128, -31], "600 K": [-588, -391, -201, -62], "900 K": [-640, -442, -249, -90]}, "seebeck_coefficient_with_scattering_by_density_of_states_microvolt_per_K": {"300 K": [-432, -244, -93, -18], "600 K": [-537, -340, -159, -39], "900 K": [-592, -394, -205, -60]}, "seebeck_coefficient_by_axis_microvolt_per_K": {"a": {"300 K": [-494, -299, -126, -31], "600 K": [-588, -390, -202, -62], "900 K": [-641, -443, -250, -90]}, "b": {"300 K": [-510, -313, -132, -32], "600 K": [-596, -398, -206, -63], "900 K": [-646, -448, -254, -91]}, "c": {"300 K": [-492, -298, -125, -29], "600 K": [-582, -384, -195, -60], "900 K": [-633, -435, -241, -88]}}, "conductivity_over_relaxation_time_1e18_per_ohm_m_s": {"300 K": [0.064, 0.64, 6.4, 57], "600 K": [0.063, 0.63, 6.3, 57], "900 K": [0.062, 0.62, 6.1, 57]}, "conductivity_over_relaxation_time_by_axis_1e18_per_ohm_m_s": {"a": {"300 K": [0.069, 0.69, 6.7, 62], "600 K": [0.066, 0.66, 6.5, 62], "900 K": [0.065, 0.65, 6.4, 61]}, "b": {"300 K": [0.057, 0.58, 6.1, 61], "600 K": [0.06, 0.6, 6.1, 60], "900 K": [0.061, 0.61, 6.1, 60]}, "c": {"300 K": [0.067, 0.67, 6.4, 49], "600 K": [0.063, 0.63, 6.1, 50], "900 K": [0.059, 0.59, 5.8, 50]}}, "fermi_level_above_the_conduction_band_bottom_eV": {"300 K": [-0.08, -0.02, 0.07, 0.34], "600 K": [-0.22, -0.1, 0.04, 0.34], "900 K": [-0.38, -0.2, 0.0, 0.33]}, "conductivity_mass_in_electron_masses": {"300 K": [0.44, 0.44, 0.44, 0.49], "600 K": [0.45, 0.45, 0.45, 0.49], "900 K": [0.46, 0.46, 0.46, 0.49]}, "seebeck_mass_in_electron_masses": {"300 K": [1.0, 1.0, 1.1, 1.0], "600 K": [1.0, 1.0, 1.0, 1.0], "900 K": [1.0, 1.0, 1.0, 1.1]}, "highest_power_factor_over_relaxation_time_1e10_W_per_m_K2_s": {"300 K": 10, "600 K": 28, "900 K": 49}, "doping_at_that_power_factor_per_cm3": {"300 K": 9e+19, "600 K": 2e+20, "900 K": 4e+20}, "seebeck_coefficient_at_that_power_factor_microvolt_per_K": {"300 K": -135, "600 K": -139, "900 K": -139}, "gap_of_these_bands_eV": 3.13}, "ground_state": {"method": "r²SCAN+rVV10", "program": "dft", "energy_above_hull_meV_per_atom": 17, "magnetic_order": "none"}, "notes_on_the_results": {"notes": ["The bands are r²SCAN's, corrected by a fit to HSE06's own levels at 60 k-points. Near the edges the fit misses a point that is left out of it by about 2 meV, on average.", "The bands have a gap of 3.13 eV, against a gap of 2.58 eV in r²SCAN with spin–orbit coupling.", "Within 0.3 eV of their bottom, the conduction bands have minima at the zone-boundary point k = (0, 0, 1) (one valley) and at the zone-boundary point k = (0.5, 0, 0.5) (2 valleys, 0.01 eV higher). Here k is in the reciprocal axes of the conventional cell. Valleys with a barrier of under 15 meV between them count as one.", "The remaining notes are on the crystal's structure and ground state.", "Another structure of this formula, one from OQMD in space group P-3m1, lies 5 meV per atom below the crystal."]}, "run_times": {"this_property": ["r²SCAN single point, 2 runs (6 atoms): 6 s (48 k-points) and 9 s (192 k-points) on 4 vCPUs (AMD EPYC).", "r²SCAN single point with band energies, 2 runs (6 atoms, 48 k-points): 10 s (bands at 78 k-points) and 10 s (bands at 32 k-points) on 4 vCPUs (AMD EPYC).", "r²SCAN+SOC single point with band energies, 3 runs (6 atoms, 48 k-points): from 9 s (bands at 42 k-points) to 33 s (bands at 202 k-points) on 16 vCPUs (Intel Xeon), summing to 69 s.", "r²SCAN+SOC single point with band energies, 2 runs (6 atoms, 48 k-points): 20 s (bands at 12 k-points) and 22 s (bands at 8 k-points) on 4 vCPUs (Intel Xeon).", "Gaussian-process model of a hybrid's correction to the bands, 3 runs: 2 s each on 4 vCPUs (AMD EPYC), summing to 6 s.", "HSE06+SOC single point with band energies, 2 runs (6 atoms, 36 k-points, light settings): 31 s (bands at 20 k-points) and 96 s (bands at 28 k-points) on 16 vCPUs (Intel Xeon).", "BoltzTraP2, band interpolation and Boltzmann transport (6 atoms, 11 bands, 373 irreducible k-points): 6 s on 4 vCPUs (AMD EPYC).", "BoltzTraP2, band interpolation and search for valleys (6 atoms, 11 bands, 373 irreducible k-points): 4 s on 4 vCPUs (AMD EPYC).", "Together these used 58 vCPU-minutes."]}}